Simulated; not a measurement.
{"formula": "SrRuZn2Ga", "space_group": "P4/mmm", "property": "optical response and colour of a metal", "method": {"name": "r²SCAN", "program": "dft", "known_error": "In our tests on 21 metals, its reflectance near 633 nm missed the measured one by 4 percentage points in the median, but by 19 to 28 in copper, TiN and AuAl₂, and in an earlier test by 38 in VN."}, "notes": ["The spectrum is that of independent particles, without local fields or spin–orbit coupling. The free electrons' damping isn't calculated, but taken as 0.1 eV. The transitions between bands are smeared by 0.1 eV, and their lifetimes, which would smooth peaks and dips, are left out.", "A reflectance is a flat surface's at normal incidence, and the colour is that of its mirror reflection in daylight. They and ε are means over polarisations. The film is free-standing and has that mean ε, and the sunlight is AM1.5G. The sphere is far smaller than the wavelength, and a value for a range is a mean over photon energy.", "The lowest plasmon is taken as the first energy at which ε₁ rises through zero with an ε₂ under 2, or under 5 if that zero is sharp. The strongest peak of energy loss can lie far higher. Over 8 eV ε₁ often grazes zero, so the plasmon can be many eV wide, and another zero could have counted. Its energy hasn't been tested against measurement."], "values": {"unscreened_plasma_energy_of_free_electrons_eV": 4.19, "least_unscreened_plasma_energy_over_polarisations_eV": 3.8, "polarisation_of_plasmon_and_onset": "along c", "lowest_plasmon_eV": 12.36, "interband_onset_eV": 0.6, "reflectance_percent": {"450 nm": 40, "550 nm": 36, "633 nm": 30, "650 nm": 28}, "permittivity_at_633_nm": {"ε1": 8.9, "ε2": 5.0}, "interband_ε2": {"0.5 eV": 9.3, "0.75 eV": 7.8, "1 eV": 4.0, "1.25 eV": 3.1, "1.5 eV": 3.1, "2 eV": 5.3, "3 eV": 8.3, "5 eV": 9.7}, "colour_CIELAB": {"L*": 66, "a*": -5, "b*": -5, "C*": 7}, "sunlight_absorbed_by_an_opaque_piece_percent": 59, "daylight_through_a_10_nm_film_percent": 42, "width_of_hyperbolic_range_eV": 0.0, "absorption_of_a_small_sphere_in_water_um2_per_um3": {"400 to 700 nm": 13, "700 to 1350 nm": 15}, "mean_interband_ε2_from_800_to_2500_nm": 5.1}, "structure": {"cell": {"a": 4.825, "c": 4.72}, "sites": [["Sr", "1a", 0, 0, 0], ["Ru", "1d", 0.5, 0.5, 0.5], ["Zn", "2e", 0, 0.5, 0.5], ["Ga", "1c", 0.5, 0.5, 0]], "relaxed_in": "r²SCAN", "starting_structure": "a calculated one from the Alexandria database"}, "ground_state": {"method": "r²SCAN", "program": "dft", "energy_above_hull_meV_per_atom": 10, "magnetic_order": "none"}, "notes_on_the_results": {"notes": ["The free electrons' plasma energy is 4.19 eV (3.8 across c and 4.9 along c). The plasmon is given for light polarised along c, where the crystal conducts best. That polarisation's ε₁ first rises through zero at 1.33 eV, but with an ε₂ of 5.5 that is too damped to count as a plasmon. The lowest zero that is sharp, or has little loss, is the plasmon at 12.36 eV.", "Up to 8 eV, the mean ε₂ of the transitions between bands has local peaks of 12 at 2.6 eV and 13 at 4.1 eV. For light polarised along c, the ε₂ of the transitions between bands first reaches 1 at 0.60 eV. A clear window, in which it stays under 1 just above the plasmon, is looked for only where the plasmon lies under 5 eV.", "Between 0.5 and 5 eV, a small sphere of it in water absorbs with its most prominent peak at 1.20 eV, where its cross-section for each volume is 31 μm² per μm³ and ε is −2.9 + 3.6i. By 5 eV that cross-section has risen further, to 54. The sphere's plasmon needs ε₁ near −3.5 and a small ε₂.", "From 4.39 eV to 4.83 eV, ε₁ is negative for one polarisation and positive for another. But to count as hyperbolic it has to be larger in size than ε₂ in both, and no such range is 0.05 eV wide. Within that stretch it comes nearest at 4.64 eV, where ε is 0.80 + 9.6i across c and −2.0 + 12i along c."]}, "run_times": {"this_property": ["r²SCAN single point with independent-particle optics (5 atoms, 588 k-points, 294-point k-mesh for the optics, 74 bands, k·p interpolation between the k-points): 39 s on 4 vCPUs (AMD EPYC)."]}}